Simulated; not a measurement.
{"formula": "SrIn", "space_group": "I4/mmm", "property": "orbital make-up of the electronic states", "method": {"name": "r²SCAN, with Löwdin's projections of the states", "program": "our DFT code", "known_error": "In our tests on 61 crystals, our DFT code and VASP agreed within 0.05 eV on a centre and 1 point on a share nine times in ten, but another choice of orbitals often changes a share by 10 to 60% of itself, and typically moves a centre by 0.1 eV, or by 0.3 for an early metal's d and 0.7 for a metal's p."}, "notes": ["Our DFT code projects the states on free atoms' orbitals, made orthogonal by Löwdin's method, and our own script averages over energy, so counts and shares are approximate.", "A shell's centre is the mean energy of the middle 80% of its filled states, over all its element's atoms, and its marks are the means around their 10% and 90% points. Its count includes its share of the bonds, so a formally empty shell has one too.", "Energies are from the Fermi level, and states are counted down to −17 eV. A shell may have gaps between its marks, so its centre is a mean and needn't be a level. Weight in a distant band can pull a mark far out, and the centre too.", "Densities of states are of both spins, and are converged to about 5%, except beside narrow peaks and in dips. Those at the Fermi level are averaged over about 0.1 eV, so beside a steep edge they take in its tail.", "The rest of the states lies in shells that aren't named, such as most elements' outer s, or in no orbital, as between the atoms. Most metals' empty p shells aren't projected on, so their neighbours' counts and shares take in part of that weight.", "The empty d shell of Sr is projected on for the shares, and not for the counts.", "The d shell of Sr is wide enough to take in part of the neighbours' states, so its weight at the Fermi level can be too high.", "These states are calculated without spin–orbit coupling, which would split In 5p."], "structure": {"cell": {"a": 7.702, "c": 8.898}, "sites": [["Sr", "4d", 0, 0.5, 0.25], ["Sr", "4e", 0, 0, 0.2012], ["In", "8h", 0.2925, 0.2925, 0]], "relaxed_in": "r²SCAN", "starting_structure": "a calculated one from the Alexandria database"}, "values": {"filled_shells": {"In 5s": {"electrons_per_atom": 1.5, "centre_eV": -5.15, "lower_mark_eV": -6.8, "upper_mark_eV": -2.6}, "In 5p": {"electrons_per_atom": 2.7, "centre_eV": -1.34, "lower_mark_eV": -4.2, "upper_mark_eV": -0.3}}, "states_at_the_fermi_level_per_eV_per_atom": 0.47, "mean_states_per_eV_per_atom_in_ranges_from_the_fermi_level": {"−1.5 to 0 eV": 0.71, "−0.3 to 0 eV": 0.53, "0 to 0.3 eV": 0.45, "0 to 1.5 eV": 0.5}, "shares_at_the_fermi_level_percent": {"In 5p": 56, "Sr 4d": 37, "In 5s": 3, "the rest": 4}, "states_at_the_fermi_level_per_eV_per_atom_of_its_element": {"Sr 4d": 0.34, "In 5s": 0.032, "In 5p": 0.53}}, "ground_state": {"method": "r²SCAN", "program": "our DFT code", "energy_above_hull_meV_per_atom": 0, "magnetic_order": "none"}, "notes_on_the_results": {"notes": ["Within 1.5 eV of the Fermi level the density of states, per eV and atom and averaged over about 0.1 eV, is highest (1.09) at −0.80 eV. It stays above half of that from −1.23 to −0.48 eV. Within 1.5 eV of the Fermi level it is lowest (0.39) at +0.40 eV."]}, "run_times": {"this_property": ["Our DFT code, r²SCAN single point with density of states, 2 runs (8 atoms, 7×7×7 k-mesh, 12×12×12 k-mesh for the density of states): 20 to 23 s each on 16 vCPUs (AMD EPYC).", "Of these, the runs added for the analysis of the shells (methods run: r²SCAN) used 5.3 vCPU-minutes.", "Of these, the runs added for the analysis of the Fermi level (methods run: r²SCAN) used 6.1 vCPU-minutes.", "A calculation may also rest on runs that weren't added for it."]}}